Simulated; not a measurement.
{"formula": "CaZr4S8", "space_group": "C2/m", "property": "Bader charges", "method": {"name": "r²SCAN, with Bader's analysis of the density", "program": "our DFT code", "known_error": "In our tests on over 100 crystals, our DFT code's and VASP's mean charges of an element differed by 0.01 e in the median, and by about 0.3 e at most, in perchlorates, where our DFT code's match a calculation with all the electrons."}, "notes": ["Sites are numbered by element in the order of the structure's list, and are given only where an element's atoms differ by 0.05 e or more.", "A Bader charge is not an oxidation state: in a salt it's usually smaller, and in an alloy it also counts how the atoms share the space.", "Our own script averages the atoms' charges, and gives any maximum of the density on a bond between two like atoms of a non-metal or metalloid to those atoms.", "Electrons between the atoms, as in an electride, count as an atom's unless the density has a maximum there."], "structure": {"cell": {"a": 12.631, "b": 7.302, "c": 9.259, "beta": 132.14}, "sites": [["Ca", "2a", 0, 0, 0], ["Zr", "4h", 0, 0.2558, 0.5], ["Zr", "4i", 0.2612, 0, 0.5186], ["S", "4i", 0.0177, 0, 0.7105], ["S", "4i", 0.4712, 0, 0.2769], ["S", "8j", 0.2244, 0.2434, 0.2789]], "relaxed_in": "r²SCAN", "starting_structure": "a calculated one from the Alexandria database"}, "values": {"mean_charges_e": {"Ca": 1.55, "Zr": 2.07, "S": -1.23}, "charges_of_unlike_sites_e": {"S1": -1.26, "S2": -1.16, "S3": -1.25}, "mean_basin_volumes_Å3": {"Ca": 14.2, "Zr": 12.8, "S": 31.0}}, "ground_state": {"method": "r²SCAN", "program": "our DFT code", "energy_above_hull_meV_per_atom": 14, "magnetic_order": "none"}, "notes_on_the_results": {"notes": ["The remaining notes are on the crystal's structure and ground state.", "The crystal lies 14 meV per atom above another structure of this formula, one built by analogy with a form of CaTi₄S₈, in space group R-3m."]}, "run_times": {"this_property": ["Our DFT code, r²SCAN single point with Bader charges (13 atoms, 294 k-points): 11 s on 16 vCPUs (AMD EPYC)."]}}